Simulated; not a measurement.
{"material": "amorphous Zr₄₅Hf₃₆Mg₁₉ oxide", "nominal_atomic_percent": {"Hf": 12.81, "Mg": 6.76, "O": 64.41, "Zr": 16.01}, "how_its_cells_were_made": "The learned potential PET-MAD-S 1.6 cooled 6 melts of about 100 atoms (starting temperature 4300 to 4500 K) at 95 to 290 K/ps, with its pressure corrected to DFT's, to 45% of their starting temperature, and then to 300 K in a few ps. VASP, in r²SCAN+rVV10 without spin, then relaxed each glass's atoms and volume at 0 K. Springs kept the hot anions from pairing. So fast a quench leaves more disorder than a real glass has, and the composition may really crystallise or unmix.", "cell": "Number 4 of 6. One cell's values scatter about the glass's.", "atoms_in_the_cell": {"Hf": 13, "Mg": 6, "O": 64, "Zr": 16}, "structure": {"method": "A learned potential's quench, last relaxed in r²SCAN+rVV10 by our DFT code.", "cubic_cell_side_angstrom": 10.576, "positions_angstrom": {"Hf": [[7.07, 4.26, 8.41], [7.91, 1.47, 10.02], [0.41, 5.5, 3.17], [9.02, 3.15, 4.1], [0.73, 3.15, 0.63], [8.39, 1.51, 6.85], [9.64, 0.74, 2.09], [6.02, 6.21, 0.14], [5.19, 1.0, 7.65], [6.38, 3.44, 2.07], [2.95, 6.93, 4.82], [4.07, 10.46, 4.85], [0.1, 6.95, 6.4]], "Mg": [[2.23, 1.5, 8.35], [4.03, 8.62, 0.1], [8.33, 8.82, 1.13], [8.04, 6.28, 2.64], [9.33, 6.55, 9.34], [6.35, 0.35, 2.22]], "O": [[9.34, 10.46, 5.96], [3.99, 2.58, 8.09], [10.26, 1.48, 3.92], [7.29, 5.07, 1.35], [0.85, 2.55, 9.19], [6.27, 0.28, 9.15], [1.06, 1.31, 1.48], [4.43, 6.18, 3.69], [8.56, 8.39, 9.59], [9.5, 2.07, 0.46], [10.21, 3.77, 2.43], [7.54, 5.88, 9.41], [1.53, 5.15, 1.21], [2.13, 0.84, 5.7], [5.9, 9.95, 4.07], [5.66, 8.03, 9.57], [0.29, 8.0, 8.08], [2.84, 4.48, 9.59], [2.14, 4.11, 3.62], [1.55, 8.51, 5.81], [9.28, 5.68, 7.24], [6.85, 10.48, 6.69], [4.93, 4.54, 0.94], [1.87, 3.32, 6.75], [9.3, 7.84, 5.35], [1.38, 5.6, 7.79], [1.49, 10.24, 8.43], [9.75, 2.9, 6.12], [7.16, 4.33, 3.9], [3.67, 8.65, 4.12], [4.06, 9.94, 6.98], [1.19, 5.93, 5.09], [6.89, 7.58, 1.5], [6.65, 4.9, 6.5], [6.53, 2.48, 7.3], [3.49, 6.82, 6.75], [5.16, 4.87, 8.86], [6.99, 7.4, 4.1], [4.72, 1.67, 5.6], [4.79, 3.46, 3.45], [8.45, 9.87, 3.2], [0.63, 9.71, 3.23], [5.24, 1.82, 1.36], [10.42, 4.89, 9.73], [6.56, 3.01, 10.06], [3.55, 1.04, 9.94], [10.11, 9.71, 0.85], [4.07, 4.22, 5.78], [9.32, 5.27, 4.42], [7.18, 7.89, 6.76], [7.9, 2.13, 2.53], [8.71, 2.92, 8.46], [7.55, 2.03, 5.06], [2.86, 7.64, 9.32], [0.36, 7.57, 10.52], [2.0, 6.89, 2.88], [2.38, 9.44, 0.92], [4.84, 9.67, 1.67], [9.88, 6.99, 2.34], [4.3, 6.95, 1.22], [3.26, 1.06, 3.47], [2.85, 2.96, 1.1], [7.76, 0.1, 0.86], [8.94, 0.26, 8.64]], "Zr": [[2.85, 2.77, 4.93], [5.93, 3.39, 5.25], [7.73, 9.35, 5.01], [3.38, 4.79, 7.59], [7.0, 8.98, 8.46], [3.43, 4.98, 2.24], [2.56, 8.66, 7.65], [10.41, 9.5, 9.39], [0.94, 8.36, 1.8], [0.09, 3.83, 7.83], [5.28, 8.01, 2.82], [0.51, 10.47, 4.99], [4.33, 3.01, 10.17], [7.81, 6.27, 5.62], [3.13, 0.77, 1.4], [1.58, 6.06, 9.87]]}}, "density": {"method": "The volume that VASP's r²SCAN+rVV10 gave after the learned potential's quench.", "known_error": "It was 4% from the measured density (root mean square) in 45 oxide glasses and dense films.", "g_per_cm3": 6.95}, "thermal_conductivity": {"method": "Calculated by the harmonic theory of Allen and Feldman, in r²SCAN+rVV10 without spin, by our plane-wave PAW DFT code. That relaxed the cell's atoms again at its volume, to 0.003 eV/Å, and found its force constants by perturbation theory, at 500 eV and Γ. They were interpolated to 4×4×4 wavevectors, with the long-ranged forces of the Born charges. A mode's diffusivity sums its couplings to the others by the heat flux, and we gave that sum's delta function a Gaussian's standard deviation of 1.2 meV, which is four spacings of the lower half of the modes. The modes have Bose–Einstein statistics, and the structure is frozen at every temperature. Anharmonicity, the long free paths of sound waves, any electrons' heat and a film's interfaces are left out.", "known_error": "It usually reads low, and it failed its check on films. For about 55 bulk oxide glasses at room temperature, it gave a median 0.8 of the measured value, and 0.65 to 1.1 for eight in ten. About a quarter of those were measured as diffusivities, which we multiplied by our own heat capacities. For 19 oxide and nitride films the median was 0.8 too, but that range was 0.5 to 1.6, and it predicted the changes between one laboratory's films no better than assuming none. In–Zn and In–Ga–Zn oxides read 0.45 to 0.75, and no oxide of Hf or Zr could be checked. Other temperatures are nearly unchecked, and the cold values can be much lower still, as Si₃N₄'s was at 100 K.", "at_300_k_w_per_m_k": 0.945, "along_x_y_and_z_at_300_k_w_per_m_k": [0.908, 0.931, 0.996], "by_temperature_w_per_m_k": {"100 K": 0.44, "150 K": 0.634, "200 K": 0.775, "250 K": 0.875, "300 K": 0.945, "400 K": 1.03, "500 K": 1.08, "600 K": 1.1}}, "dielectric_response": {"method": "Perturbation theory in r²SCAN+rVV10 by our DFT code, on a shifted 2×2×2 mesh, with the ions' part from the harmonic modes at Γ. One soft mode can dominate that part in a cell.", "known_error": "These weren't themselves checked against measurements. In 356 oxide cells both constants were a median 2% above those of a method in VASP, whose static constant erred by about 25% against measured oxides. That one was 1.6 to 1.8 times too high for five of nine films with much La or Zr, and only 0.4 to 0.6 of the four highest measured constants, those of Nb₂O₅, SrTa₂O₆, LaLuO₃ and a bismuth borate.", "electronic_dielectric_constant": 4.47, "static_dielectric_constant": 23.8, "mean_born_charges_e": {"Hf": 5.0, "Mg": 2.21, "O": -2.5, "Zr": 5.1}}, "notes_on_the_results": {"remarks": ["1 of the 6 melts showed Bragg peaks at first, and ended amorphous only when cooled again, faster."]}, "run_times": ["r²SCAN+rVV10 relaxation, perturbation theory with a field and Allen–Feldman sums in our DFT code (99 atoms): 576 s on 16 vCPUs (AMD EPYC)."]}